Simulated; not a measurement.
{"material": "Ba in Au", "family": "solutes and stacking faults in silver and gold", "design": {"metal": "Au", "solute": "Ba"}, "method": "The DFT code. r²SCAN with PAW at 420 eV and Gaussian smearing of 0.2 eV, extrapolated to none. Periodic stacks of six close-packed layers of four atoms, with and without an intrinsic fault, have their atoms relaxed in a fixed cell, on a mesh of 15×15×5 k-points, or 17×17×6 in Cu. A solute's volume comes from the stress in a cube of 108 atoms, which the learned potential PET-OMat relaxes first. It has 6×6×6 k-points, or 3×3×3 where a solute off centre leaves too little symmetry, which moved three solutes' volumes by 0.3 to 0.8 Å³. Solutes from Ti to Co, Nb to Ru and Ta to Os are given a starting spin. If PET-OMat finds that a rattle lowers any stack with the solute, all four start from its rattled minima. Those stacks, and the ones with spin in Ag or Au, have 11×11×4 k-points, or 13×13×5 in Cu.", "check_against_measurements": {"summary": "Six pure metals' faults were compared with the medians of electron microscopy's values (among them Cockayne 1971, Stobbs 1971, Jenkins 1972, Carter 1977, Mills 1989 and Balk 2001), and the ratio between two of them was about 30% off. Five solutes' slopes were 1.6 mJ/m² off for each at.%, against 2.7 for predicting no change: Sn in Ag (Ruff 1967), and in Cu, where ours were all steeper, Al (Carter 1977 and others), Mn (Phil. Mag. A 56, 161, 1987), Zn (Howie 1961) and Ge (J. Phys. Soc. Japan 18 Suppl. II, 118, 1963), the last two being single alloys of 8 to 10 at.% that we set against other studies' pure Cu. A sixth, Mg in Al (Kritzinger 1967), whose measured change is within its own error, was missed by 36. Those slopes took the pure metal as the zero. After tests in thicker stacks the third layer replaced it, and the same five are then 0.95 mJ/m² off, which is no fresh test. Differences between solutes were tested only within Cu, while nothing checks a solute in Au or the added volume.", "properties": {"slope of the stacking-fault energy": {"bar": "missed, with an error of 1.6 mJ/m² on five solutes in Cu and Ag, which is just at the bar and beats the 2.7 of predicting no change, though counting an imprecise measurement in Al would make both about 15, and the slope's zero has since been changed", "least_change_taken_as_resolved": "2.4 mJ/m² per at.%"}}}, "no_result": "In the learned potential PET-OMat, two layers of a stack slide 0.7 Å over each other, so it no longer has the stacking that was meant.", "run_times": ["r²SCAN equation of state in the DFT code (1 atoms): 14 s on 16 vCPUs (Intel Xeon).", "vibrations with the learned potential PET-OMat (108 atoms): 68 s on 16 vCPUs (Intel Xeon).", "search for sites, and vibrations, with the learned potential PET-OMat (108 atoms): 82 s on 16 vCPUs (Intel Xeon).", "r²SCAN relaxation, 3 runs (24 to 108 atoms): 36 to 175 s each on 16 vCPUs (AMD EPYC).", "r²SCAN relaxation (24 atoms): 57 s on 60 vCPUs (AMD EPYC).", "search for states of lower symmetry with the learned potential PET-OMat (24 atoms): 57 s on 16 vCPUs (AMD EPYC)."]}